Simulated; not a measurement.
{"formula": "CaGe(PO4)2", "space_group": "C2/c", "property": "refractive index and optical absorption", "method": {"name": "r²SCAN by independent particles, moved to HSE06's gap, without excitons, local fields, phonons or spin–orbit coupling", "program": "dft", "known_error": "In our tests on 54 crystals with direct gaps over 1.2 eV, it missed the refractive index measured below the gap by 3% on average, while Abbe numbers were about a quarter too high, and absorption near the edge was often only half the measured."}, "notes": ["The onsets share the error of HSE06's gap. In our tests on 19 crystals other than halides to which it gave over 6 eV, HSE06 missed the measured gap, mostly an edge of absorption, by 0.65 eV on average, and was usually too narrow.", "Coordinates of k are in the reciprocal axes of the conventional cell.", "The remaining notes are on the crystal's structure and ground state.", "The gap in r²SCAN is typically 20 to 30% too narrow, by our tests."], "structure": {"cell": {"a": 15.698, "b": 5.083, "c": 7.779, "beta": 116.88}, "sites": [["Ca", "4e", 0, 0.6704, 0.25], ["Ge", "4c", 0.25, 0.25, 0], ["P", "8f", 0.1423, 0.2366, 0.256], ["O", "8f", 0.0444, 0.2775, 0.0924], ["O", "8f", 0.1433, 0.0293, 0.858], ["O", "8f", 0.161, 0.4663, 0.4025], ["O", "8f", 0.2259, 0.2292, 0.2069]], "relaxed_in": "r²SCAN", "starting_structure": "a measured one from the Crystallography Open Database"}, "values": {"refractive_index_at_long_wavelengths": 1.67, "electronic_permittivity": 2.78, "refractive_index_at_589_nm": 1.68, "refractive_index_at_589_nm_by_polarisation": {"at 13° from c": 1.67, "along b": 1.67, "at 40° from a": 1.7}, "birefringence_at_long_wavelengths": 0.032, "birefringence_at_589_nm": 0.033, "abbe_number": 74, "onset_of_direct_absorption_at_1_per_μm_eV": 6.92, "onset_above_band_gap_eV": 0.49, "onset_of_direct_absorption_at_10_per_μm_eV": 7.66, "direct_absorption_at_589_nm_per_μm": 0, "efficiency_of_an_ideal_solar_cell_0.5_μm_thick_by_direct_absorption_percent": 0.0}, "ground_state": {"method": "r²SCAN", "program": "dft", "energy_above_hull_meV_per_atom": 0, "magnetic_order": "none"}, "notes_on_the_results": {"notes": ["Every transition is moved up by 1.22 eV, which makes the least direct gap 6.67 eV, as in HSE06. The band gap in HSE06 is 6.44 eV, and without phonons nothing is absorbed between the two.", "The transition across r²SCAN's least direct gap, at the zone-boundary point k = (1, 0, 0), is forbidden or nearly so: its Kane energy 2|p|²/m is under 0.01 eV. The first transition at that point whose mean Kane energy is 1 eV or more lies 0.51 eV higher.", "Some polarisation reaches 1 per μm at 6.85 eV, and at 7.38 eV all of them do, a spread of 0.52 eV.", "Up to 14 eV, the mean ε₂, smoothed, has peaks of 2.4 at 10.5 eV and 3.9 at 12.4 eV."]}, "run_times": {"this_property": ["HSE06 single point with band energies (24 atoms, 30 k-points, bands at 1 k-point): 86 s on 16 vCPUs (AMD EPYC).", "r²SCAN single point with independent-particle optics, 2 runs (24 atoms, 72 k-points): 17 s (1 k-point for the optics, 52 empty bands) and 22 min (74 empty bands) on 4 vCPUs.", "Together these used 1.8 vCPU-hours."]}}